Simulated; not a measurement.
{"material": "P6₃mc AlN(11-20) on P4/mmm TiAl(101)", "what": "A dielectric film's permittivity, and the inverse capacitance of its ideal interface, calculated in r²SCAN+rVV10", "check_against_measurements": "The interface capacitance from this method failed its check against measurements, so it is only an ideal, abrupt interface's and shouldn't be taken for a real device's. On six measured capacitors it did worse than guessing, being about 60 m²/F too low for two of amorphous Al₂O₃, for which sapphire stood in, and from 7 too low to 9 too high for the others. The permittivities were far better than guessing, but also missed the bars that were set beforehand: the static one through a few crystals with soft modes, and the electronic one narrowly.", "cell": {"method": "Both lattices are from r²SCAN+rVV10 in VASP, and the electrode is strained to fit the film. This is the pair's smallest fit, whose faces needn't be those that would grow. The learned potential PET-MAD, with D3's dispersion, relaxed 32 placings and chose the endings and how the two lie. r²SCAN+rVV10 in our DFT code then relaxed the stack to 0.01 eV/Å, within any symmetry that it nearly had, and with the electrode's last 3 Å held where that potential left it. The DFT runs have no spin. It wasn't searched for unstable modes, and nothing tests whether the two would react.", "film": {"bulk_lattice_lengths_A": [3.102, 3.102, 4.972], "atoms": 56, "thickness_between_outer_atoms_A": 20.2, "plane_at_the_interface_before_relaxing": "2 Al and 2 N"}, "electrode": {"bulk_lattice_lengths_A": [2.806, 2.806, 4.061], "atoms": 20, "thickness_between_outer_atoms_A": 9.8, "plane_at_the_interface_before_relaxing": "2 Ti and 2 Al", "strain_in_the_plane": "+0.7% and −4.3%"}, "shortest_distance_across": "1.97 Å, from the electrode's Al to the film's N"}, "definitions": "The permittivity is along the film's normal. For a film of thickness t, 1/C per area is t/(ε ε₀) plus this one interface's inverse capacitance, and a capacitor's other interface adds its own. t counts from where the film would begin if all its atoms had the density of its middle, and each Å by which that plane is moved into the film adds 11.29/ε m²/F. A negative value only means that the film acts thinner than t. The added oxide thickness is the same quantity in Å of SiO₂. The electrode's imperfect screening is included. A small part of that, the Fermi level's rise within its bands, was worked out from its levels outside the program. Here t counts from 1.07 Å above the electrode's highest atom. Our DFT code's own output counts t from the input's dielectric_boundary, midway between the two sides, and lacks that small part, so it prints another value.", "with_relaxed_ions": {"method": "r²SCAN+rVV10, on 5×5 k-points with 0.15 eV of Gaussian smearing. A charged sheet over the film draws in 3×10¹² electrons per cm², and the values come from a straight line through the potential's change in the film. The ions relax in its field, at 0 K, with the film free along its normal and in shear but clamped in its plane. Constant forces cancel those that the first relaxation left.", "program": "Our DFT code (PAW, 500 eV)", "known_error": "The permittivity was a median of 4% from measurements at room temperature, on 39 crystals, but four of the five measured above 30 came out 18 to 110% too high. The inverse capacitance failed its check, and in trials on about 40 stacks a thicker film, a tighter relaxation or an electrode's finer k-mesh moved it by up to 0.8 m²/F, but for one that then fell into another structure.", "errors_from_the_lines_bend_and_any_leak_alone": {"permittivity": 0.03, "inverse_capacitance_m2_per_F": 0.06}, "static_permittivity": 7.85, "inverse_interface_capacitance_m2_per_F": -0.8, "added_oxide_thickness_A": -0.3}, "with_frozen_ions": {"method": "r²SCAN+rVV10, on 5×5 k-points with 0.15 eV of Gaussian smearing. A charged sheet over the film draws in 3×10¹² electrons per cm², and the values come from a straight line through the potential's change in the film. The ions are frozen.", "program": "Our DFT code (PAW, 500 eV)", "known_error": "The permittivity was 5% too high on average, against 36 measured crystals. This inverse capacitance wasn't compared with measurements. A k-mesh twice as fine moved it by up to 0.3 m²/F on ten electrodes. VASP repeated it within 0.5 on five of the six stacks that had a value in both codes.", "errors_from_the_lines_bend_and_any_leak_alone": {"permittivity": 0.01, "inverse_capacitance_m2_per_F": 0.1}, "electronic_permittivity": 4.2, "inverse_interface_capacitance_m2_per_F": -0.8, "added_oxide_thickness_A": -0.3}, "bulk_crystal": {"method": "The dielectric response of the film's bulk crystal in r²SCAN+rVV10, along the film's normal, at 0 K and in a fixed cell", "program": "our DFT code", "known_error": "Against measurements, the electronic value was 5% too high on average (41 crystals). The static one was a median of 5% off (43), but up to 60% too high where a mode is soft, and over three times too high in rutile.", "pressure_at_this_lattice_GPa": 0.3, "static_permittivity": 7.74, "electronic_permittivity": 4.19}, "structure": {"about": "As relaxed above. The first 56 atoms are the film's.", "cell_in_the_plane_A": [[4.972, 0.0], [0.0, 5.372]], "symbols": "Al Al N N Al Al N N Al Al N N Al Al N N Al Al N N Al Al N N Al Al N N Al Al N N Al Al N N Al Al N N Al Al N N Al Al N N Al Al N N Al Al N N Ti Al Ti Al Ti Al Ti Al Ti Al Ti Al Ti Al Ti Al Ti Al Ti Al", "positions_A": "5.42 1.17 37.63; 2.93 5.06 37.63; 3.65 1.32 37.80; 1.16 4.90 37.80; 0.55 4.00 36.31; 3.03 2.23 36.31; 3.62 4.01 36.27; 1.14 2.22 36.27; 5.51 1.32 34.70; 3.02 4.91 34.70; 3.61 1.33 34.71; 1.12 4.90 34.71; 5.51 4.01 33.16; 3.02 2.22 33.16; 3.61 4.01 33.15; 1.13 2.22 33.15; 5.51 1.32 31.60; 3.02 4.91 31.60; 3.61 1.33 31.60; 1.13 4.90 31.60; 5.51 4.01 30.05; 3.02 2.22 30.05; 3.61 4.01 30.05; 1.13 2.22 30.05; 5.51 1.32 28.50; 3.02 4.91 28.50; 3.61 1.33 28.50; 1.13 4.91 28.50; 5.51 4.01 26.95; 3.02 2.22 26.94; 3.61 4.01 26.95; 1.13 2.22 26.94; 5.51 1.33 25.39; 3.02 4.91 25.40; 3.61 1.32 25.39; 1.13 4.91 25.39; 5.51 4.01 23.84; 3.02 2.22 23.84; 3.61 4.01 23.85; 1.13 2.22 23.83; 5.51 1.33 22.28; 3.02 4.90 22.30; 3.61 1.32 22.29; 1.13 4.91 22.29; 5.51 4.01 20.75; 3.02 2.22 20.74; 3.61 4.00 20.75; 1.13 2.22 20.71; 5.51 1.33 19.14; 3.02 4.89 19.19; 3.62 1.29 19.19; 1.14 4.93 19.21; 5.50 4.03 17.70; 3.01 2.20 17.69; 3.65 3.93 17.75; 1.13 2.23 17.59; 4.78 0.04 6.12; 2.32 1.38 6.00; 1.41 0.04 8.43; 3.89 1.39 8.40; 3.00 0.04 10.72; 0.49 1.39 10.74; 4.52 0.04 13.04; 2.06 1.38 13.06; 1.13 -0.05 15.23; 3.62 1.36 15.24; 4.78 2.73 6.12; 2.32 4.07 6.00; 1.41 2.73 8.43; 3.89 4.07 8.40; 2.98 2.73 10.76; 0.51 4.07 10.75; 4.56 2.76 13.09; 2.07 4.04 13.07; 1.21 2.62 15.57; 3.61 4.13 15.78"}, "run_times": ["structure search with the learned potential PET-MAD and D3 (76 atoms): 119 s on 16 vCPUs (Intel Xeon).", "r²SCAN+rVV10 relaxation of the stack in our DFT code (76 atoms): 237 s on 16 vCPUs (AMD EPYC).", "r²SCAN+rVV10 gating of the stack with frozen ions in our DFT code (76 atoms): 176 s on 16 vCPUs (AMD EPYC).", "r²SCAN+rVV10 gating of the stack with relaxed ions in our DFT code (76 atoms): 679 s on 16 vCPUs (AMD EPYC).", "r²SCAN+rVV10 dielectric response of the bulk crystal in our DFT code (4 atoms): 18 s on 16 vCPUs (AMD EPYC)."]}